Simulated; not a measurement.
{"subject": "Diffusion of S along the (11-23)[1-100] symmetric tilt boundary of Ru (hcp)", "series": ["Solutes and the host's own atoms diffusing along the (11-23)[1-100] symmetric tilt boundary of Ru (hcp), in which the moving element changes", "Diffusion of S along grain boundaries of Ru (hcp), in which the boundary changes", "Diffusion of S along the (11-23)[1-100] symmetric tilt boundary of metals, in which the host changes"], "method": "Plane-wave PAW r²SCAN, at a cutoff of 450 eV, with no spin–orbit coupling, zero-point energy, tunnelling or entropy. The periodic cell has 156 sites and one defect, 9.2 Å from its images. Its size is fixed, as are the atoms at its second boundary, 13.0 Å away. The perfect crystal's cell has 96 sites, and meshes that are about as dense. A learned potential proposed the defect's forms and the hops between them, some of several atoms at once, within about 4.5 Å of the boundary. An optimiser of ours then relaxed on r²SCAN's forces the forms that might be lowest, and the forms and saddles of the lowest routes, aiming at 0.03 eV/Å, on 4 k-points and with a Gaussian smearing of 0.25 eV. Those runs had no spin. It passed by those of the host's hops that the potential, corrected by the case's DFT results, put about 0.3 eV or more under their route's top. Hops in which atoms pass from site to site in a ring round the cell were left out. Each relaxed hop was traced from end to end, in steps that move no atom by more than about 1 Å, so a short one may have no points but its ends and its top. No frequencies were calculated. Each energy is a single point on 25 k-points, with a search for lower electronic states, extrapolated from a smearing of 0.15 eV. There the program solves a few k-points and interpolates to the rest, and the search's trials take a coarser mesh. The other methods are such single points on r²SCAN's deciding structures, on 25 k-points, scaled to their own volume of Ru: PBEsol (360 eV, lengths × 0.9954) and RPBE (360 eV, lengths × 1.0116). Lengths, charges and moments are r²SCAN's. A route is a chain of hops that carries S on without end, at least partly along the named direction, and its migration barrier is its highest point over that defect's lowest form. A guest and its vacancy or extra atom travel together, within about half the cell's width, so routes on which they part are left out. Each activation energy counts from the lowest state in its own cell, so where the boundary binds the mover it can have a higher one than the crystal and still carry more. An activation energy adds the cost of forming that defect from the lowest state of S in the same cell, with the host's atoms taken from or given to the perfect crystal.", "known_errors": "In random cases without a gap, a second search, twice as hard and on another potential, changed the easiest direction's value by 0.03 eV on average (2% of the mean value), and by over 0.1 eV in 4 of 32, and the other direction's by 0.02 eV on average (1% of the mean value), and by over 0.1 eV in 3 of 32. In tests, mostly of metals' grain boundaries, a new search in a cell of about twice the area changed the easiest direction's value by 0.15 eV on average (8% of the mean value), and by over 0.1 eV in 7 of 12, and the other direction's by 0.13 eV on average (6% of the mean value), and by over 0.1 eV in 3 of 11. One ordered boundary or interface at 0 K isn't a real one, which is more disordered and has many routes.", "lab_check": "This sort missed its lab check, of activation energies in metals. Differences between guests in one metal were off by 0.41 eV, or 148% of their measured size. Differences between metals' self-diffusion were off by 0.50 eV, or 54% of their measured size. Most guests' measurements are of the triple product, which includes segregation, and were compared with the route's top over the guest in the perfect crystal. The median of three of our higher-energy boundaries stood for a polycrystal. Each was taken in its easiest direction, though a real polycrystal needs the harder ones too.", "clean_boundary": {"method": "r²SCAN", "crystal": "hcp", "disorientation_deg": 87.18, "energy_J_m2": 1.886, "excess_volume_A": 0.29, "work_of_separation_J_m2": 5.13, "roomiest_hole_radius_A": 2.09, "roomiest_hole_radius_in_the_bulk_A": 1.89, "repeat_in_coincidence_cells": 1, "found_by": "A search of 1,621 trials on interatomic potentials, ranked by the learned PET-MAD, varied the grains' slide, the boundary's number of atoms and its repeat, at the crystal's composition. r²SCAN relaxed the lowest candidates, and this is the lowest of those that ended soundly, or the simplest that ties with it."}, "in_the_perfect_crystal": [{"defect": "S on a site", "searched": {"PET-MAD": {"starts": 5, "forms": 1}, "r²SCAN": {"forms": 1}}, "forms": [{"form": "A", "S": {"neighbours_A": {"Ru": [2.36, 2.36, 2.52, 2.52, 2.56, 2.56, 2.81, 2.81, 2.95]}, "next_atom_beyond_those_A": 2.99, "Voronoi_volume_A3": 13.7, "from_the_nearest_Ru_site_A": 0.48, "Bader_charge_e": -0.56}, "over_the_lowest_form_eV": {"r²SCAN": 0.0}}], "lowest_form_over_the_lowest_state_of_S_here_eV": {"r²SCAN": 0.0, "PBEsol": 0.0, "RPBE": 0.0}}, {"defect": "S in place of Ru, with one Ru vacancy", "searched": {"PET-MAD": {"starts": 40, "forms": 14, "paths": 136}, "r²SCAN": {"forms": 2, "paths": 1, "further_tops_looked_at": 6}}, "forms": [{"form": "A", "S": {"neighbours_A": {"Ru": [2.31, 2.31, 2.31, 2.31]}, "next_atom_beyond_those_A": 3.04, "Voronoi_volume_A3": 16.5, "from_the_nearest_Ru_site_A": 1.32, "Bader_charge_e": -0.5}, "emptiest_Ru_site_before_it_was_emptied": {"neighbours_A": {"Ru": [2.64, 2.64, 2.64, 2.64, 2.64, 2.64, 2.7, 2.7, 2.7, 2.7, 2.7, 2.7]}, "next_atom_beyond_those_A": 3.78, "Voronoi_volume_A3": 13.5}, "nearest_atom_to_that_site_now_A": 1.32, "S_to_that_A": 1.32, "over_the_lowest_form_eV": {"r²SCAN": 0.0}}, {"form": "B", "S": {"neighbours_A": {"Ru": [2.24, 2.27, 2.27, 2.59, 2.89, 2.89, 2.9, 2.9]}, "next_atom_beyond_those_A": 3.5, "Voronoi_volume_A3": 16.3, "from_the_nearest_Ru_site_A": 1.36, "Bader_charge_e": -0.49}, "emptiest_Ru_site_before_it_was_emptied": {"neighbours_A": {"Ru": [2.64, 2.64, 2.64, 2.64, 2.64, 2.64, 2.7, 2.7, 2.7, 2.7, 2.7, 2.7]}, "next_atom_beyond_those_A": 3.78, "Voronoi_volume_A3": 13.5}, "nearest_atom_to_that_site_now_A": 1.36, "S_to_that_A": 1.36, "over_the_lowest_form_eV": {"r²SCAN": 0.03}}], "lowest_form_over_the_lowest_state_of_S_here_eV": {"r²SCAN": 1.75, "PBEsol": 2.05, "RPBE": 1.69}, "main_hops": [{"hop": 1, "between_forms": ["A", "B"], "atoms_that_move_A": [["Ru", 2.58], ["S", 1.38]], "S_at_the_top": {"neighbours_A": {"Ru": [2.24, 2.34, 2.37, 2.37, 2.38]}, "next_atom_beyond_those_A": 2.7, "Voronoi_volume_A3": 12.3, "Bader_charge_e": -0.58}, "top_over_its_two_ends_eV": {"r²SCAN": [1.63, 1.6]}, "top_over_the_lowest_form_eV": {"r²SCAN": 1.63}}], "lowest_route_in_any_direction": {"hops_in_a_repeat": 4, "repeat_A": 4.26, "highest_hop": 1, "migration_barrier_eV": {"r²SCAN": 1.63, "PBEsol": 1.6, "RPBE": 1.5}}}, {"defect": "S as an interstitial, or on a site beside an interstitial Ru atom", "searched": {"PET-MAD": {"starts": 57, "forms": 5, "paths": 52}, "r²SCAN": {"forms": 2, "paths": 1}}, "forms": [{"form": "A", "S": {"neighbours_A": {"Ru": [2.12, 2.12, 2.13, 2.13, 2.13, 2.13]}, "next_atom_beyond_those_A": 3.34, "Voronoi_volume_A3": 9.6, "from_the_nearest_Ru_site_A": 1.89, "Bader_charge_e": -0.52}, "over_the_lowest_form_eV": {"r²SCAN": 0.0}}, {"form": "B", "S": {"neighbours_A": {"Ru": [2.03, 2.06, 2.06, 2.07]}, "next_atom_beyond_those_A": 2.79, "Voronoi_volume_A3": 11.5, "from_the_nearest_Ru_site_A": 1.49, "Bader_charge_e": -0.34}, "over_the_lowest_form_eV": {"r²SCAN": 0.59}}], "lowest_form_over_the_lowest_state_of_S_here_eV": {"r²SCAN": 2.09, "PBEsol": 2.24, "RPBE": 1.91}, "main_hops": [{"hop": 1, "between_forms": ["A", "B"], "atoms_that_move_A": [["S", 1.62]], "S_at_the_top": {"neighbours_A": {"Ru": [2.02, 2.02, 2.03]}, "next_atom_beyond_those_A": 2.31, "Voronoi_volume_A3": 10.7, "Bader_charge_e": -0.44}, "top_over_its_two_ends_eV": {"r²SCAN": [0.9, 0.31]}, "top_over_the_lowest_form_eV": {"r²SCAN": 0.9}}], "lowest_route_in_any_direction": {"hops_in_a_repeat": 2, "repeat_A": 2.7, "highest_hop": 1, "migration_barrier_eV": {"r²SCAN": 0.9, "PBEsol": 0.99, "RPBE": 0.86}}}], "at_the_boundary": [{"defect": "S on a site", "searched": {"PET-MAD": {"starts": 25, "forms": 10}, "r²SCAN": {"forms": 2}}, "forms": [{"form": "A", "S": {"height_A": 0.74, "neighbours_A": {"Ru": [2.38, 2.38, 2.41, 2.42, 2.48, 2.74, 2.75, 2.89, 2.99, 3.02]}, "next_atom_beyond_those_A": 3.49, "Voronoi_volume_A3": 14.1, "from_the_nearest_Ru_site_A": 0.37, "Bader_charge_e": -0.58}, "over_the_lowest_form_eV": {"r²SCAN": 0.0}}], "lowest_form_over_the_lowest_state_of_S_here_eV": {"r²SCAN": 0.0, "PBEsol": 0.0, "RPBE": 0.0}}, {"defect": "S in place of Ru, with one Ru vacancy", "searched": {"PET-MAD": {"starts": 292, "forms": 339, "paths": 930}, "r²SCAN": {"forms": 46, "paths": 43, "further_tops_looked_at": 101}}, "forms": [{"form": "A", "S": {"height_A": 0.0, "neighbours_A": {"Ru": [2.27, 2.27, 2.29, 2.29]}, "next_atom_beyond_those_A": 3.0, "Voronoi_volume_A3": 16.5, "from_the_nearest_Ru_site_A": 1.41, "Bader_charge_e": -0.53}, "emptiest_Ru_site_before_it_was_emptied": {"height_A": 0.58, "neighbours_A": {"Ru": [2.49, 2.52, 2.54, 2.63, 2.68, 2.68, 2.74, 2.74, 2.78, 2.94, 3.2, 3.23]}, "next_atom_beyond_those_A": 3.66, "Voronoi_volume_A3": 14.6}, "nearest_atom_to_that_site_now_A": 1.41, "S_to_that_A": 1.41, "over_the_lowest_form_eV": {"r²SCAN": 0.0}}, {"form": "B", "S": {"height_A": 0.06, "neighbours_A": {"Ru": [2.28, 2.31, 2.37, 2.56, 2.58, 2.74]}, "next_atom_beyond_those_A": 2.88, "Voronoi_volume_A3": 15.4, "from_the_nearest_Ru_site_A": 0.93, "Bader_charge_e": -0.6}, "emptiest_Ru_site_before_it_was_emptied": {"height_A": 0.58, "neighbours_A": {"Ru": [2.49, 2.52, 2.54, 2.63, 2.68, 2.68, 2.74, 2.74, 2.78, 2.94, 3.2, 3.23]}, "next_atom_beyond_those_A": 3.66, "Voronoi_volume_A3": 14.6}, "nearest_atom_to_that_site_now_A": 2.05, "S_to_that_A": 2.05, "over_the_lowest_form_eV": {"r²SCAN": 0.06}}, {"form": "C", "S": {"height_A": 0.87, "neighbours_A": {"Ru": [2.3, 2.31, 2.32, 2.33]}, "next_atom_beyond_those_A": 2.76, "Voronoi_volume_A3": 16.1, "from_the_nearest_Ru_site_A": 1.25, "Bader_charge_e": -0.55}, "emptiest_Ru_site_before_it_was_emptied": {"height_A": 0.58, "neighbours_A": {"Ru": [2.49, 2.52, 2.54, 2.63, 2.68, 2.68, 2.74, 2.74, 2.78, 2.94, 3.2, 3.23]}, "next_atom_beyond_those_A": 3.66, "Voronoi_volume_A3": 14.6}, "nearest_atom_to_that_site_now_A": 1.45, "S_to_that_A": 1.45, "over_the_lowest_form_eV": {"r²SCAN": 0.49}}, {"form": "D", "S": {"height_A": 1.25, "neighbours_A": {"Ru": [2.4, 2.42, 2.42, 2.45, 2.55]}, "next_atom_beyond_those_A": 2.88, "Voronoi_volume_A3": 15.9, "from_the_nearest_Ru_site_A": 1.28, "Bader_charge_e": -0.56}, "emptiest_Ru_site_before_it_was_emptied": {"height_A": 2.03, "neighbours_A": {"Ru": [2.52, 2.57, 2.64, 2.66, 2.68, 2.68, 2.7, 2.73, 2.75, 2.77, 2.8, 3.2]}, "next_atom_beyond_those_A": 3.7, "Voronoi_volume_A3": 14.2}, "nearest_atom_to_that_site_now_A": 1.4, "S_to_that_A": 1.4, "over_the_lowest_form_eV": {"r²SCAN": 0.9}}, {"form": "E", "S": {"height_A": 0.04, "neighbours_A": {"Ru": [2.33, 2.33, 2.36, 2.43, 2.55, 2.63, 2.79, 2.9]}, "next_atom_beyond_those_A": 3.36, "Voronoi_volume_A3": 15.1, "from_the_nearest_Ru_site_A": 0.96, "Bader_charge_e": -0.6}, "emptiest_Ru_site_before_it_was_emptied": {"height_A": 1.69, "neighbours_A": {"Ru": [2.49, 2.6, 2.63, 2.63, 2.63, 2.64, 2.66, 2.67, 2.67, 2.68, 2.94]}, "next_atom_beyond_those_A": 3.7, "Voronoi_volume_A3": 13.8}, "nearest_atom_to_that_site_now_A": 2.54, "S_to_that_A": 2.92, "over_the_lowest_form_eV": {"r²SCAN": 1.0}}, {"form": "F", "S": {"height_A": 1.23, "neighbours_A": {"Ru": [2.32, 2.33, 2.42, 2.43, 2.63, 2.69, 2.82]}, "next_atom_beyond_those_A": 2.94, "Voronoi_volume_A3": 14.2, "from_the_nearest_Ru_site_A": 0.33, "Bader_charge_e": -0.61}, "emptiest_Ru_site_before_it_was_emptied": {"height_A": 0.58, "neighbours_A": {"Ru": [2.49, 2.52, 2.54, 2.63, 2.68, 2.68, 2.74, 2.74, 2.78, 2.94, 3.2, 3.23]}, "next_atom_beyond_those_A": 3.66, "Voronoi_volume_A3": 14.6}, "nearest_atom_to_that_site_now_A": 2.35, "S_to_that_A": 2.98, "over_the_lowest_form_eV": {"r²SCAN": 1.0}}, {"form": "G", "S": {"height_A": 1.35, "neighbours_A": {"Ru": [2.35, 2.37, 2.39, 2.5, 2.51, 2.7, 2.73, 2.83, 2.93]}, "next_atom_beyond_those_A": 3.45, "Voronoi_volume_A3": 14.3, "from_the_nearest_Ru_site_A": 0.2, "Bader_charge_e": -0.63}, "emptiest_Ru_site_before_it_was_emptied": {"height_A": 0.0, "neighbours_A": {"Ru": [2.64, 2.64, 2.73, 2.73, 2.77, 2.77, 2.78, 2.78, 2.8, 2.8, 2.92, 2.92]}, "next_atom_beyond_those_A": 3.66, "Voronoi_volume_A3": 15.4}, "nearest_atom_to_that_site_now_A": 2.5, "S_to_that_A": 2.85, "over_the_lowest_form_eV": {"r²SCAN": 1.01}}, {"form": "H", "S": {"height_A": 0.01, "neighbours_A": {"Ru": [2.32, 2.33, 2.34, 2.47, 2.5, 2.54, 2.64]}, "next_atom_beyond_those_A": 2.94, "Voronoi_volume_A3": 13.8, "from_the_nearest_Ru_site_A": 0.98, "Bader_charge_e": -0.6}, "emptiest_Ru_site_before_it_was_emptied": {"height_A": 1.21, "neighbours_A": {"Ru": [2.43, 2.57, 2.57, 2.61, 2.62, 2.67, 2.68, 2.68, 2.73, 2.92, 3.23]}, "next_atom_beyond_those_A": 3.66, "Voronoi_volume_A3": 14.2}, "nearest_atom_to_that_site_now_A": 2.2, "S_to_that_A": 4.52, "over_the_lowest_form_eV": {"r²SCAN": 1.24}}], "lowest_form_over_the_lowest_state_of_S_here_eV": {"r²SCAN": 0.74, "PBEsol": 1.01, "RPBE": 0.71}, "main_hops": [{"hop": 1, "between_forms": ["F", "C"], "atoms_that_move_A": [["Ru", 2.15], ["S", 1.08]], "S_at_the_top": {"height_A": 1.23, "neighbours_A": {"Ru": [2.35, 2.37, 2.39, 2.47, 2.55, 2.65, 2.66, 2.78, 2.95]}, "next_atom_beyond_those_A": 3.31, "Voronoi_volume_A3": 13.6, "Bader_charge_e": -0.64}, "top_over_its_two_ends_eV": {"r²SCAN": [0.8, 1.31]}, "top_over_the_lowest_form_eV": {"r²SCAN": 1.8}}, {"hop": 2, "between_forms": ["one that isn't listed", "one that isn't listed"], "atoms_that_move_A": [["Ru", 1.99]], "Ru_at_the_top": {"height_A": 1.0, "neighbours_A": {"Ru": [2.44, 2.55, 2.56, 2.71, 2.72, 2.83, 3.03]}, "next_atom_beyond_those_A": 3.27, "Voronoi_volume_A3": 17.6, "Bader_charge_e": 0.07, "moment_muB": 0.57}, "top_over_the_lowest_form_eV": {"r²SCAN": 1.81}}, {"hop": 3, "between_forms": ["H", "E"], "atoms_that_move_A": [["Ru", 2.59]], "Ru_at_the_top": {"height_A": 1.04, "neighbours_A": {"Ru": [2.38, 2.46, 2.48, 2.63, 2.86, 2.89]}, "next_atom_beyond_those_A": 3.08, "Voronoi_volume_A3": 17.4, "Bader_charge_e": 0.06}, "top_over_its_two_ends_eV": {"r²SCAN": [0.64, 0.88]}, "top_over_the_lowest_form_eV": {"r²SCAN": 1.88}}, {"hop": 4, "between_forms": ["one that isn't listed", "one that isn't listed"], "atoms_that_move_A": [["Ru", 2.47]], "Ru_at_the_top": {"height_A": 0.7, "neighbours_A": {"S": [2.33], "Ru": [2.51, 2.7, 2.82, 2.82, 2.97]}, "next_atom_beyond_those_A": 3.04, "Voronoi_volume_A3": 18.6, "Bader_charge_e": 0.16, "moment_muB": 0.73}, "top_over_the_lowest_form_eV": {"r²SCAN": 1.88}}, {"hop": 5, "between_forms": ["one that isn't listed", "one that isn't listed"], "atoms_that_move_A": [["Ru", 2.51]], "Ru_at_the_top": {"height_A": 0.81, "neighbours_A": {"Ru": [2.39, 2.48, 2.5, 2.71, 2.81, 2.92, 2.97], "S": [2.88]}, "next_atom_beyond_those_A": 3.25, "Voronoi_volume_A3": 17.3, "Bader_charge_e": 0.07}, "top_over_the_lowest_form_eV": {"r²SCAN": 1.9}}, {"hop": 6, "between_forms": ["D", "G"], "atoms_that_move_A": [["Ru", 2.79], ["S", 1.18]], "S_at_the_top": {"height_A": 1.34, "neighbours_A": {"Ru": [2.35, 2.42, 2.44, 2.44, 2.52, 2.54, 2.64, 2.71, 2.9]}, "next_atom_beyond_those_A": 3.37, "Voronoi_volume_A3": 13.5, "Bader_charge_e": -0.63}, "top_over_its_two_ends_eV": {"r²SCAN": [1.08, 0.96]}, "top_over_the_lowest_form_eV": {"r²SCAN": 1.98}}], "lowest_route_along_[1-100]": {"hops_in_a_repeat": 36, "repeat_A": {"[1-100]": 4.68, "[11-2-2]": 0.0}, "highest_hop": 3, "migration_barrier_eV": {"r²SCAN": 1.88, "PBEsol": 1.81, "RPBE": 1.71}}, "lowest_route_along_[11-2-2]": {"hops_in_a_repeat": 19, "repeat_A": {"[1-100]": 2.34, "[11-2-2]": 5.88}, "highest_hop": 6, "migration_barrier_eV": {"r²SCAN": 1.98, "PBEsol": 1.98, "RPBE": 1.86}}}, {"defect": "S as an interstitial, or on a site beside an interstitial Ru atom", "searched": {"PET-MAD": {"starts": 167, "forms": 46, "paths": 173}, "r²SCAN": {"forms": 5, "paths": 5, "further_tops_looked_at": 16}}, "forms": [{"form": "A", "S": {"height_A": 0.46, "neighbours_A": {"Ru": [2.23, 2.25, 2.25, 2.25, 2.31, 2.34]}, "next_atom_beyond_those_A": 2.79, "Voronoi_volume_A3": 11.6, "from_the_nearest_Ru_site_A": 1.58, "Bader_charge_e": -0.58}, "host_atoms_well_off_their_sites": 1, "over_the_lowest_form_eV": {"r²SCAN": 0.0}}, {"form": "B", "S": {"height_A": 0.17, "neighbours_A": {"Ru": [2.17, 2.2, 2.2, 2.41, 2.42, 2.45, 2.49]}, "next_atom_beyond_those_A": 3.05, "Voronoi_volume_A3": 11.5, "from_the_nearest_Ru_site_A": 1.85, "Bader_charge_e": -0.61}, "over_the_lowest_form_eV": {"r²SCAN": 0.16}}, {"form": "C", "S": {"height_A": 0.67, "neighbours_A": {"Ru": [2.18, 2.18, 2.21, 2.33, 2.41, 2.52]}, "next_atom_beyond_those_A": 2.82, "Voronoi_volume_A3": 12.1, "from_the_nearest_Ru_site_A": 1.23, "Bader_charge_e": -0.58}, "host_atoms_well_off_their_sites": 1, "over_the_lowest_form_eV": {"r²SCAN": 0.42}}], "lowest_form_over_the_lowest_state_of_S_here_eV": {"r²SCAN": 0.05, "PBEsol": 0.01, "RPBE": 0.0}, "main_hops": [{"hop": 1, "between_forms": ["A", "one that isn't listed"], "atoms_that_move_A": [["Ru", 1.01], ["S", 0.91]], "S_at_the_top": {"height_A": 0.12, "neighbours_A": {"Ru": [2.22, 2.23, 2.25, 2.29, 2.33, 2.38, 2.43]}, "next_atom_beyond_those_A": 2.72, "Voronoi_volume_A3": 10.7, "Bader_charge_e": -0.65}, "top_over_the_lowest_form_eV": {"r²SCAN": 0.5}}, {"hop": 2, "between_forms": ["C", "C"], "atoms_that_move_A": [["S", 1.81], ["Ru", 0.91], ["Ru", 0.91]], "S_at_the_top": {"height_A": 0.0, "neighbours_A": {"Ru": [2.13, 2.2, 2.2, 2.34, 2.34]}, "next_atom_beyond_those_A": 2.83, "Voronoi_volume_A3": 12.9, "Bader_charge_e": -0.55}, "top_over_its_two_ends_eV": {"r²SCAN": [0.17, 0.17]}, "top_over_the_lowest_form_eV": {"r²SCAN": 0.6}}, {"hop": 3, "between_forms": ["C", "B"], "atoms_that_move_A": [["S", 3.64], ["Ru", 1.16]], "S_at_the_top": {"height_A": 1.06, "neighbours_A": {"Ru": [2.13, 2.19, 2.19, 2.21, 2.28]}, "next_atom_beyond_those_A": 2.81, "Voronoi_volume_A3": 12.0, "Bader_charge_e": -0.53}, "top_over_its_two_ends_eV": {"r²SCAN": [1.14, 1.4]}, "top_over_the_lowest_form_eV": {"r²SCAN": 1.56}}], "lowest_route_along_[1-100]": {"hops_in_a_repeat": 5, "repeat_A": {"[1-100]": 4.68, "[11-2-2]": 0.0}, "highest_hop": 2, "migration_barrier_eV": {"r²SCAN": 0.6, "PBEsol": 0.76, "RPBE": 0.59}}, "lowest_route_along_[11-2-2]": {"hops_in_a_repeat": 3, "repeat_A": {"[1-100]": 2.34, "[11-2-2]": 5.88}, "highest_hop": 3, "migration_barrier_eV": {"r²SCAN": 1.56, "PBEsol": 1.66, "RPBE": 1.43}}}], "result": {"in the perfect crystal": {"carried_in_r²SCAN_by": "S as an interstitial, or on a site beside an interstitial Ru atom", "activation_energy_eV": {"r²SCAN": 2.99, "PBEsol": 3.23, "RPBE": 2.76}}, "along [1-100]": {"carried_in_r²SCAN_by": "S as an interstitial, or on a site beside an interstitial Ru atom", "activation_energy_eV": {"r²SCAN": 0.65, "PBEsol": 0.77, "RPBE": 0.59}}, "along [11-2-2]": {"carried_in_r²SCAN_by": "S as an interstitial, or on a site beside an interstitial Ru atom", "activation_energy_eV": {"r²SCAN": 1.62, "PBEsol": 1.68, "RPBE": 1.43}}, "segregation_energy_eV_negative_if_bound": {"r²SCAN": -2.14, "PBEsol": -2.15, "RPBE": -1.95}, "easiest_top_over_the_lowest_state_in_the_perfect_crystal_eV": {"r²SCAN": -1.49, "PBEsol": -1.38, "RPBE": -1.36}, "easiest_direction_less_the_perfect_crystal_eV": {"r²SCAN": -2.34, "PBEsol": -2.46, "RPBE": -2.17}, "agreement": "The methods agree on the sign. In r²SCAN, PBEsol and RPBE the activation energy is lower along the boundary. They span 0.29 eV, or 12% of the largest.", "with_the_segregation_energy_counted": {"about": "That difference plus the segregation energy is the change in the activation energy of the flux of S, while it's dilute and in equilibrium with the perfect crystal. A strongly bound one soon fills its sites, and then gains less.", "easiest_direction_less_the_perfect_crystal_eV": {"r²SCAN": -4.48, "PBEsol": -4.61, "RPBE": -4.12}, "agreement": "The methods agree on the sign. In r²SCAN, PBEsol and RPBE that flux has a lower activation energy along the boundary. They span 0.49 eV, or 11% of the largest."}, "log10_rates": {"about": "The common logarithm of (kT/h) exp(−E/kT), per second, with that activation energy as E. The prefactor is assumed, and entropies and correlation are left out, so it may be off by a few powers of ten.", "at_100_C": {"easiest direction": {"r²SCAN": 4.1, "PBEsol": 2.5, "RPBE": 4.9, "spread": 2.4}, "perfect crystal": {"r²SCAN": -27.5, "PBEsol": -30.7, "RPBE": -24.4, "spread": 6.3}}, "at_400_C": {"easiest direction": {"r²SCAN": 8.3, "PBEsol": 7.4, "RPBE": 8.7, "spread": 1.3}, "perfect crystal": {"r²SCAN": -9.2, "PBEsol": -11.0, "RPBE": -7.5, "spread": 3.5}}}}, "structures": {"of": "S as an interstitial, or on a site beside an interstitial Ru atom, at the boundary, relaxed in r²SCAN", "cell_A": [[7.0255, -5.8839, 0.0], [7.0255, 5.8839, 0.0], [0.0, 0.0, 26.038]], "boundary_at_z_A": 13.02, "symbols": "Ru Ru Ru Ru Ru Ru Ru Ru Ru Ru Ru Ru Ru Ru Ru Ru Ru Ru Ru Ru Ru Ru Ru Ru Ru Ru Ru Ru Ru Ru Ru Ru Ru Ru Ru Ru Ru Ru Ru Ru Ru Ru Ru Ru Ru Ru Ru Ru Ru Ru Ru Ru Ru Ru Ru Ru Ru Ru Ru Ru Ru Ru Ru Ru Ru Ru Ru Ru Ru Ru Ru Ru Ru Ru Ru Ru Ru Ru Ru Ru Ru Ru Ru Ru Ru Ru Ru Ru Ru Ru Ru Ru Ru Ru Ru Ru Ru Ru Ru Ru Ru Ru Ru Ru Ru Ru Ru Ru Ru Ru Ru Ru Ru Ru Ru Ru Ru Ru Ru Ru Ru Ru Ru Ru Ru Ru Ru Ru Ru Ru Ru Ru Ru Ru Ru Ru Ru Ru Ru Ru Ru Ru Ru Ru Ru Ru Ru Ru Ru Ru Ru Ru Ru Ru Ru Ru S", "lowest_form_A": [[2.34, 2.72, 0.0], [1.21, 0.24, 0.58], [-0.11, 3.74, 1.21], [3.74, 1.25, 1.69], [0.95, 1.25, 24.35], [0.11, 3.74, 24.83], [3.48, 0.24, 25.46], [7.02, 2.72, 0.0], [5.89, 0.24, 0.58], [4.57, 3.74, 1.21], [8.42, 1.25, 1.69], [5.63, 1.25, 24.35], [4.79, 3.74, 24.83], [8.16, 0.24, 25.46], [11.71, 2.72, 0.0], [10.58, 0.24, 0.58], [9.26, 3.74, 1.21], [13.1, 1.25, 1.69], [10.31, 1.25, 24.35], [9.48, 3.74, 24.83], [12.84, 0.24, 25.46], [2.17, 4.58, 2.02], [1.37, 2.11, 2.55], [-0.18, 5.54, 3.07], [-0.97, 3.08, 3.58], [-0.17, 0.58, 4.06], [1.38, 3.98, 4.52], [2.16, 1.51, 5.01], [-0.96, 4.93, 5.51], [-0.17, 2.44, 6.0], [3.72, -0.04, 6.49], [2.17, 3.35, 6.97], [1.38, 0.88, 7.46], [-0.18, 4.3, 7.96], [3.72, 1.82, 8.45], [2.17, 5.22, 8.91], [1.38, 2.72, 9.38], [2.16, 0.26, 9.9], [-0.99, 3.69, 10.43], [-0.18, 1.21, 10.9], [1.36, 4.55, 11.28], [2.19, 2.02, 11.76], [-1.03, 5.52, 12.43], [1.36, 6.36, 13.22], [2.53, 2.13, 14.23], [-1.43, 4.65, 14.72], [0.15, 1.28, 15.13], [0.92, 3.76, 15.66], [2.53, 0.39, 16.14], [3.32, 2.85, 16.64], [2.51, 5.33, 17.12], [0.96, 1.93, 17.59], [0.18, 4.4, 18.09], [3.3, 0.96, 18.57], [2.52, 3.44, 19.07], [0.97, 0.03, 19.55], [0.18, 2.51, 20.04], [0.96, 4.98, 20.53], [2.53, 1.57, 21.02], [-1.38, 4.04, 21.52], [0.17, 0.63, 21.97], [0.97, 3.12, 22.45], [0.18, 5.57, 22.97], [3.31, 2.14, 23.49], [2.51, 4.6, 24.02], [6.86, 4.58, 2.02], [6.06, 2.11, 2.55], [4.51, 5.54, 3.07], [3.72, 3.08, 3.58], [4.52, 0.58, 4.06], [6.06, 3.98, 4.52], [6.84, 1.52, 5.01], [3.73, 4.92, 5.51], [4.51, 2.44, 6.0], [8.4, -0.04, 6.48], [6.85, 3.36, 6.97], [6.06, 0.88, 7.46], [4.5, 4.29, 7.95], [8.4, 1.81, 8.44], [6.86, 5.21, 8.9], [6.04, 2.73, 9.4], [6.83, 0.28, 9.89], [3.74, 3.66, 10.43], [4.53, 1.19, 11.0], [6.05, 4.6, 11.3], [6.87, 2.09, 11.79], [3.7, 5.52, 12.22], [4.81, 3.12, 13.09], [5.79, 5.64, 13.64], [7.1, 2.36, 14.26], [3.36, 4.73, 14.72], [4.85, 1.34, 15.1], [5.62, 3.85, 15.63], [7.21, 0.4, 16.06], [7.98, 2.86, 16.68], [7.2, 5.33, 17.12], [5.65, 1.92, 17.58], [4.86, 4.39, 18.1], [7.97, 0.97, 18.56], [7.19, 3.44, 19.08], [5.65, 0.04, 19.55], [4.86, 2.51, 20.04], [5.64, 4.99, 20.53], [7.21, 1.57, 21.02], [3.3, 4.03, 21.52], [4.85, 0.63, 21.97], [5.65, 3.12, 22.46], [4.86, 5.57, 22.97], [7.99, 2.14, 23.49], [7.2, 4.6, 24.02], [11.54, 4.58, 2.02], [10.74, 2.11, 2.55], [9.19, 5.54, 3.07], [8.4, 3.08, 3.58], [9.2, 0.58, 4.06], [10.75, 3.98, 4.52], [11.53, 1.52, 5.01], [8.41, 4.92, 5.51], [9.19, 2.44, 5.99], [13.08, -0.04, 6.48], [11.54, 3.36, 6.98], [10.74, 0.89, 7.45], [9.18, 4.28, 7.95], [13.09, 1.82, 8.43], [11.53, 5.23, 8.93], [10.75, 2.74, 9.38], [11.54, 0.27, 9.86], [8.41, 3.68, 10.44], [9.21, 1.19, 10.87], [10.72, 4.58, 11.34], [11.56, 2.09, 11.77], [8.24, 5.51, 12.35], [9.39, 3.07, 13.09], [10.49, 5.66, 13.6], [11.78, 2.18, 14.25], [8.03, 4.72, 14.71], [9.54, 1.4, 15.24], [10.35, 3.81, 15.62], [11.87, 0.42, 16.15], [12.68, 2.85, 16.64], [11.89, 5.32, 17.12], [10.33, 1.93, 17.64], [9.55, 4.39, 18.09], [12.67, 0.97, 18.59], [11.89, 3.45, 19.07], [10.33, 0.04, 19.56], [9.53, 2.51, 20.05], [10.32, 4.99, 20.53], [11.89, 1.57, 21.03], [7.98, 4.04, 21.52], [9.53, 0.63, 21.97], [10.33, 3.12, 22.46], [9.55, 5.57, 22.97], [12.68, 2.14, 23.49], [11.88, 4.6, 24.02], [-0.19, 2.89, 12.92], [1.58, 4.13, 13.48]], "top_of_the_easiest_route_A": [[2.34, 2.72, 0.0], [1.21, 0.24, 0.58], [-0.11, 3.74, 1.21], [3.74, 1.25, 1.69], [0.95, 1.25, 24.35], [0.11, 3.74, 24.83], [3.48, 0.24, 25.46], [7.02, 2.72, 0.0], [5.89, 0.24, 0.58], [4.57, 3.74, 1.21], [8.42, 1.25, 1.69], [5.63, 1.25, 24.35], [4.79, 3.74, 24.83], [8.16, 0.24, 25.46], [11.71, 2.72, 0.0], [10.58, 0.24, 0.58], [9.26, 3.74, 1.21], [13.1, 1.25, 1.69], [10.31, 1.25, 24.35], [9.48, 3.74, 24.83], [12.84, 0.24, 25.46], [2.18, 4.59, 2.02], [1.38, 2.13, 2.54], [-0.16, 5.55, 3.07], [-0.95, 3.1, 3.58], [-0.15, 0.61, 4.06], [1.4, 4.01, 4.52], [2.19, 1.54, 5.01], [-0.93, 4.96, 5.51], [-0.14, 2.48, 5.99], [3.76, -0.0, 6.49], [2.2, 3.4, 6.96], [1.43, 0.92, 7.45], [-0.14, 4.34, 7.96], [3.77, 1.87, 8.38], [2.21, 5.28, 8.89], [1.44, 2.77, 9.38], [2.25, 0.32, 9.89], [-0.91, 3.71, 10.45], [-0.11, 1.22, 10.8], [1.52, 4.59, 11.24], [2.34, 2.09, 11.79], [-1.36, 6.2, 12.75], [-0.0, 2.35, 13.02], [1.35, 6.2, 13.29], [2.44, 2.14, 14.25], [-1.52, 4.59, 14.8], [0.1, 1.22, 15.24], [0.91, 3.71, 15.59], [2.46, 0.34, 16.16], [3.26, 2.8, 16.63], [2.45, 5.27, 17.09], [0.91, 1.89, 17.61], [0.13, 4.35, 18.08], [3.26, 0.93, 18.58], [2.48, 3.41, 19.07], [0.93, -0.0, 19.56], [0.14, 2.48, 20.05], [0.93, 4.96, 20.53], [2.5, 1.55, 21.03], [-1.4, 4.01, 21.52], [0.15, 0.61, 21.98], [0.95, 3.1, 22.46], [0.17, 5.55, 22.97], [3.3, 2.13, 23.49], [2.51, 4.59, 24.02], [6.86, 4.59, 2.02], [6.07, 2.13, 2.55], [4.52, 5.55, 3.07], [3.73, 3.1, 3.58], [4.54, 0.6, 4.07], [6.09, 4.01, 4.51], [6.87, 1.54, 5.01], [3.76, 4.96, 5.5], [4.55, 2.47, 5.98], [8.43, -0.01, 6.49], [6.89, 3.39, 6.96], [6.11, 0.92, 7.49], [4.54, 4.34, 7.94], [8.45, 1.86, 8.44], [6.9, 5.27, 8.88], [6.11, 2.8, 9.37], [6.88, 0.34, 9.96], [3.77, 3.73, 10.41], [4.54, 1.32, 10.82], [6.09, 4.65, 11.3], [7.0, 2.27, 11.77], [3.69, 5.55, 12.3], [4.72, 3.08, 13.02], [5.8, 5.58, 13.67], [7.05, 2.27, 14.27], [3.23, 4.65, 14.64], [4.8, 1.24, 15.12], [5.55, 3.77, 15.62], [7.17, 0.34, 16.08], [7.93, 2.8, 16.66], [7.15, 5.27, 17.15], [5.6, 1.86, 17.6], [4.82, 4.33, 18.09], [7.94, 0.92, 18.55], [7.16, 3.4, 19.08], [5.62, -0.0, 19.55], [4.82, 2.48, 20.05], [5.61, 4.96, 20.54], [7.18, 1.54, 21.03], [3.28, 4.01, 21.52], [4.83, 0.61, 21.98], [5.63, 3.1, 22.46], [4.85, 5.55, 22.97], [7.98, 2.13, 23.49], [7.19, 4.59, 24.02], [11.54, 4.59, 2.02], [10.75, 2.13, 2.55], [9.2, 5.55, 3.07], [8.42, 3.1, 3.58], [9.22, 0.61, 4.06], [10.77, 4.01, 4.52], [11.55, 1.55, 5.01], [8.44, 4.96, 5.5], [9.22, 2.48, 5.99], [13.12, -0.01, 6.48], [11.56, 3.41, 6.97], [10.79, 0.93, 7.46], [9.23, 4.33, 7.95], [13.13, 1.89, 8.43], [11.6, 5.27, 8.95], [10.79, 2.8, 9.41], [11.59, 0.34, 9.87], [8.5, 3.77, 10.41], [9.25, 1.24, 10.92], [10.82, 4.64, 11.4], [11.61, 2.14, 11.8], [8.24, 5.58, 12.37], [9.32, 3.08, 13.02], [10.36, 5.56, 13.74], [11.71, 2.09, 14.25], [7.95, 4.66, 14.74], [9.5, 1.32, 15.22], [10.27, 3.73, 15.63], [11.8, 0.32, 16.15], [12.61, 2.78, 16.66], [11.84, 5.28, 17.14], [10.28, 1.87, 17.65], [9.51, 4.35, 18.1], [12.62, 0.92, 18.59], [11.85, 3.4, 19.08], [10.29, -0.0, 19.55], [9.5, 2.47, 20.06], [10.3, 4.96, 20.54], [11.86, 1.54, 21.03], [7.96, 4.01, 21.52], [9.51, 0.6, 21.97], [10.32, 3.1, 22.46], [9.53, 5.55, 22.97], [12.67, 2.13, 23.49], [11.87, 4.59, 24.02], [-0.01, 4.49, 13.02]]}, "run_times": ["search for forms and paths on the learned potential PET-MAD, 42 runs (95 to 157 atoms): 2 to 1,316 s each on 8 vCPUs (AMD EPYC, AMD EPYC 9755, Intel Xeon).", "search for forms and paths on the learned potential PET-MAD, 3 runs (155 to 157 atoms): 67 to 8,056 s each on 16 vCPUs (AMD EPYC, AMD EPYC 9755).", "force constants on the learned potential PET-MAD, from which DFT's optimiser starts, 34 runs (155 to 157 atoms): 44 to 358 s each on 8 vCPUs (AMD EPYC, AMD EPYC 9755, Intel Xeon).", "r²SCAN relaxations of forms, paths and saddles in the DFT code, 52 runs (155 to 157 atoms): 12 to 248 s each on one H100.", "r²SCAN single point, with a search for lower electronic states, in the DFT code, 22 runs (155 to 157 atoms): 45 to 71 s each on one H100.", "PBEsol stresses of the perfect crystal, for its lattice, in the DFT code (2 atoms): 13 s on 16 vCPUs (AMD EPYC).", "PBEsol single point, with a search for lower electronic states, in the DFT code, 8 runs (155 to 157 atoms): 26 to 35 s each on one H100.", "RPBE stresses of the perfect crystal, for its lattice, in the DFT code (2 atoms): 13 s on 16 vCPUs (AMD EPYC).", "RPBE single point, with a search for lower electronic states, in the DFT code, 7 runs (155 to 157 atoms): 26 to 34 s each on one H100.", "RPBE single point, with a search for lower electronic states, in the DFT code (156 atoms): 25 s on one H200.", "r²SCAN relaxations of forms, paths and saddles in the DFT code, 9 runs (95 to 97 atoms): 192 to 871 s each on 8 vCPUs (AMD EPYC, AMD EPYC 9755, Intel Xeon 6975P-C).", "r²SCAN single point, with a search for lower electronic states, in the DFT code, 8 runs (95 to 97 atoms): 652 to 1,571 s each on 8 vCPUs (AMD EPYC, AMD EPYC 9755).", "PBEsol single point, with a search for lower electronic states, in the DFT code, 7 runs (95 to 97 atoms): 238 to 541 s each on 8 vCPUs (AMD EPYC, AMD EPYC 9755, Intel Xeon 6975P-C).", "RPBE single point, with a search for lower electronic states, in the DFT code, 7 runs (95 to 97 atoms): 251 to 551 s each on 8 vCPUs (AMD EPYC, AMD EPYC 9755, Intel Xeon)."]}